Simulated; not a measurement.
{"material": "TiGa₃ on Ga₂AsP(110)", "family": "metallic compounds on III–V and II–VI semiconductors", "design": {"semiconductor": "Ga2AsP", "face": "(110)", "contact": "TiGa3"}, "name": "TiGa₃ on Ga₂AsP(110)", "semiconductor": "Ga2AsP", "semiconductor_face": "(110)", "contact": "TiGa3", "contact_structure": "relaxed from COD 1533859", "contact_space_group": "I4/mmm", "spin": "none, so any magnetic order is left out", "terminating_element": null, "segregated_element": null, "method": "Periodic cells of alternating semiconductor and contact, each with two interfaces and its own orientation of the contact, which takes the strain. The learned potential PET-MAD chose each cell's endings and arrangement. Our DFT code then relaxed all but the semiconductor's middle in r²SCAN (PAW, 480 eV). A barrier joins r²SCAN's Fermi level to the bulk's HSE06 band edges through the electrostatic potential in that middle, with spin–orbit coupling in the valence edge. It and the interface energy are means of the cell's two interfaces. The interface energy is against the bulk semiconductor and the strained contact, whose strain energy is the learned potential's, at the chemical potentials given, which are in the middle of any range that is left free, and against the pure element for any added atoms. That with no reservoir has each cell at the potentials that favour it least, of those that the two crystals allow with the difference between the two mixed elements held as given. A relaxation has settled once its forces are under 0.12 eV/Å and the next step promises under 0.03 eV, or once they are under 0.35 eV/Å and two steps have gained under 0.03 eV.", "check_against_measurements": {"summary": "This method failed its comparison with measurements on such contacts. Against 47 published barriers of cleanly laid contacts on III–V crystals, nearly all pure metals and two on an antimony-covered face, it was 0.30 eV off (root mean square), and 0.19 eV too low on average. The difference between two contacts on one crystal was 0.22 eV off, which is worse than the 0.17 eV of predicting none, though the difference between two semiconductors under one metal did beat that. These compounds, the ordered alloys and interface energies are unchecked. So these values are this method's, and aren't known to be a real contact's.", "properties": {}}, "notes": ["arsenic's chemical potential is against its layers as r²SCAN relaxed them, which lie much further apart than in grey arsenic", "every interface is clean and at 0 K; the search lets the outer 3 to 4 Å of each crystal mix, which for a reactive metal can take up most or all of the contact, as that may be only 11 Å thick", "the search is short and can miss the lowest arrangement, and the barriers have no image lowering or band bending", "the k-mesh is shifted to leave out the zone's centre, so states at a band's very edge aren't sampled; a negative barrier means that the Fermi level lies in the band, and its size is rough", "VASP supplied the band edges' small steps from the k-mesh to the true extrema, and the spin–orbit shift", "the two mixed elements' chemical potentials differ as the energies of formation of GaAs and GaP do, or as nearly as the contact allows", "Ga₂AsP is an ordered crystal, which stands for the alloy with equal parts"], "electron_barrier_eV": 1.07, "hole_barrier_eV": 0.74, "hse06_band_gap_eV": 1.81, "interface_energy_J_per_m2": 1.06, "interface_energy_with_no_reservoir_J_per_m2": 1.24, "values_are": "means over the cells", "cells_without_a_result": 0, "barrier_standard_error_eV": 0.12, "barrier_standard_error_is": "from these cells' scatter", "chemical_potentials_against_the_elements_eV": {"Ga": -0.27, "As": -0.62, "P": -0.77, "Ti": -0.8}, "cells": [{"contact_face": "(001)", "contact_strains_percent": [4.5, -1.4], "area_angstrom2": 87.4, "formula": "As28Ga112P24Ti24", "electron_barrier_eV": 0.98, "hole_barrier_eV": 0.83, "interface_energy_J_per_m2": 1.07, "k_mesh": [4, 2, 1], "largest_force_eV_per_angstrom": 0.029, "relaxation_settled": true, "thickest_mixed_layer_angstrom": 0.0, "contact_atoms": 84, "contact_atoms_over_3.6_angstrom_from_the_semiconductors": 60, "structure_from_the_learned_potential": {"lattice_angstrom": [[7.861, 0.0, 0.0], [0.0, 11.122, 0.0], [1.922, -5.528, 41.188]], "species": ["Ga", "Ga", "Ga", "Ga", "Ga", "Ga", "Ga", "Ga", "Ga", "Ga", "Ga", "Ga", "Ga", "Ga", "Ga", "Ga", "Ti", "Ti", "Ti", "Ti", "Ti", "Ti", "Ga", "Ga", "As", "As", "Ga", "Ga", "Ga", "Ga", "As", "As", "P", "P", "P", "P", "Ga", "Ga", "Ga", "Ga", "Ga", "Ga", "Ga", "Ga", "As", "As", "As", "As", "Ga", "P", "Ga", "P", "Ga", "P", "Ga", "P", "As", "Ga", "As", "Ga", "As", "Ga", "As", "Ga", "Ga", "P", "Ga", "P", "Ga", "P", "Ga", "P", "As", "Ga", "As", "Ga", "As", "Ga", "As", "Ga", "Ga", "P", "Ga", "P", "Ga", "P", "Ga", "P", "As", "Ga", "As", "Ga", "As", "Ga", "As", "Ga", "Ga", "P", "Ga", "P", "Ga", "P", "Ga", "P", "As", "As", "As", "As", "Ga", "Ga", "Ga", "Ga", "Ga", "Ga", "Ga", "Ga", "P", "P", "P", "P", "As", "As", "Ga", "Ga", "Ga", "Ga", "As", "As", "Ga", "Ga", "Ti", "Ti", "Ti", "Ti", "Ti", "Ti", "Ga", "Ga", "Ga", "Ga", "Ga", "Ga", "Ga", "Ga", "Ga", "Ga", "Ga", "Ga", "Ga", "Ga", "Ga", "Ga", "Ti", "Ti", "Ti", "Ti", "Ti", "Ti", "Ga", "Ga", "Ga", "Ga", "Ga", "Ga", "Ga", "Ga", "Ga", "Ga", "Ga", "Ga", "Ga", "Ga", "Ga", "Ga", "Ga", "Ga", "Ti", "Ti", "Ti", "Ti", "Ti", "Ti", "Ga", "Ga", "Ga", "Ga", "Ga", "Ga"], "cartesian_positions_angstrom": [[1.996, 5.993, -16.365], [5.927, 5.993, -16.365], [0.027, 4.09, -16.309], [3.958, 4.09, -16.309], [0.03, 7.776, -16.288], [3.961, 7.776, -16.288], [1.995, 2.146, -16.238], [5.926, 2.146, -16.238], [1.997, 9.668, -16.238], [5.927, 9.668, -16.237], [3.959, 0.377, -16.144], [0.029, 0.377, -16.144], [1.993, 4.165, -14.413], [5.924, 4.165, -14.413], [1.99, 7.73, -14.248], [5.92, 7.729, -14.247], [0.028, 5.904, -14.175], [3.958, 5.904, -14.175], [0.024, 9.616, -14.102], [3.955, 9.616, -14.102], [3.958, 2.35, -14.048], [0.028, 2.35, -14.048], [5.924, 0.418, -13.828], [1.994, 0.418, -13.828], [3.952, 4.244, -12.042], [0.022, 4.244, -12.042], [5.916, 2.563, -11.928], [1.985, 2.563, -11.928], [1.969, 8.349, -11.753], [5.899, 8.35, -11.752], [0.004, 9.841, -11.649], [3.934, 9.841, -11.649], [5.901, 6.875, -9.886], [1.97, 6.875, -9.886], [5.905, 1.465, -9.806], [1.975, 1.465, -9.806], [7.866, 5.527, -9.886], [3.935, 5.527, -9.886], [3.94, 11.272, -9.707], [0.01, 11.272, -9.706], [5.902, 8.261, -7.896], [1.972, 8.261, -7.896], [5.902, 2.753, -7.824], [1.971, 2.753, -7.824], [0.006, 4.172, -7.871], [3.936, 4.172, -7.87], [3.938, 9.708, -7.856], [0.007, 9.708, -7.856], [7.863, 0.03, -5.884], [5.898, 6.952, -5.908], [7.863, 5.616, -5.893], [5.898, 1.377, -5.894], [3.932, 0.03, -5.884], [1.968, 6.952, -5.908], [3.933, 5.616, -5.893], [1.967, 1.377, -5.894], [7.861, 9.732, -3.931], [5.896, 8.293, -3.931], [7.861, 4.171, -3.931], [5.896, 2.732, -3.931], [3.93, 9.732, -3.931], [1.965, 8.293, -3.931], [3.93, 4.171, -3.931], [1.965, 2.732, -3.931], [7.861, 0.049, -1.965], [5.896, 6.951, -1.965], [7.861, 5.61, -1.965], [5.896, 1.39, -1.965], [3.93, 0.049, -1.965], [1.965, 6.951, -1.965], [3.93, 5.61, -1.965], [1.965, 1.39, -1.965], [7.861, 9.732, 0.0], [5.896, 8.293, 0.0], [7.861, 4.171, 0.0], [5.896, 2.732, 0.0], [3.93, 9.732, 0.0], [1.965, 8.293, 0.0], [3.93, 4.171, 0.0], [1.965, 2.732, 0.0], [7.861, 0.049, 1.965], [5.896, 6.951, 1.965], [7.861, 5.61, 1.965], [5.896, 1.39, 1.965], [3.93, 0.049, 1.965], [1.965, 6.951, 1.965], [3.93, 5.61, 1.965], [1.965, 1.39, 1.965], [7.861, 9.732, 3.931], [5.896, 8.293, 3.931], [7.861, 4.171, 3.931], [5.896, 2.732, 3.931], [3.93, 9.732, 3.931], [1.965, 8.293, 3.931], [3.93, 4.171, 3.931], [1.965, 2.732, 3.931], [7.857, 0.026, 5.886], [5.891, 6.948, 5.906], [7.856, 5.612, 5.896], [5.891, 1.374, 5.891], [3.926, 0.026, 5.886], [1.961, 6.948, 5.906], [3.926, 5.612, 5.896], [1.961, 1.374, 5.891], [3.925, 9.703, 7.855], [-0.006, 9.702, 7.854], [3.924, 4.165, 7.872], [7.854, 4.165, 7.872], [1.959, 2.747, 7.823], [5.889, 2.747, 7.823], [5.89, 8.256, 7.894], [1.96, 8.256, 7.894], [7.851, 11.258, 9.709], [3.921, 11.258, 9.709], [7.851, 5.525, 9.884], [3.921, 5.524, 9.884], [1.956, 1.452, 9.8], [5.886, 1.452, 9.801], [1.956, 6.87, 9.884], [5.886, 6.87, 9.884], [-0.004, 9.82, 11.645], [3.927, 9.82, 11.645], [1.96, 8.325, 11.769], [5.891, 8.325, 11.769], [5.885, 2.557, 11.917], [1.955, 2.557, 11.917], [7.853, 4.233, 12.031], [3.922, 4.233, 12.031], [1.96, 0.441, 13.816], [5.89, 0.441, 13.816], [7.854, 2.368, 14.042], [3.924, 2.368, 14.042], [3.922, 9.635, 14.095], [7.852, 9.635, 14.095], [7.854, 5.926, 14.154], [3.924, 5.926, 14.154], [1.957, 7.754, 14.278], [5.888, 7.754, 14.278], [5.89, 4.185, 14.398], [1.96, 4.185, 14.398], [7.853, 0.402, 16.137], [3.923, 0.402, 16.137], [5.886, 9.699, 16.235], [1.956, 9.699, 16.235], [5.886, 2.17, 16.227], [1.955, 2.17, 16.227], [7.854, 7.802, 16.281], [3.923, 7.802, 16.281], [7.854, 4.116, 16.296], [3.923, 4.116, 16.296], [1.955, 6.008, 16.354], [5.886, 6.008, 16.354], [1.954, 0.388, 18.4], [1.953, 7.828, 18.452], [1.954, 4.089, 18.412], [5.884, 0.388, 18.4], [5.884, 7.828, 18.452], [5.884, 4.089, 18.412], [3.921, 9.672, 18.392], [3.921, 5.961, 18.541], [3.921, 2.232, 18.403], [7.851, 9.672, 18.392], [7.852, 5.961, 18.541], [7.852, 2.232, 18.403], [1.953, 9.658, 20.572], [1.953, 5.961, 20.605], [1.953, 2.272, 20.55], [5.883, 9.658, 20.572], [5.884, 5.961, 20.605], [5.883, 2.272, 20.55], [3.916, 0.398, 20.575], [3.916, 7.833, 20.628], [3.916, 4.094, 20.607], [7.847, 0.398, 20.575], [7.847, 7.833, 20.628], [7.847, 4.094, 20.607], [7.849, 2.272, 22.722], [7.847, 9.656, 22.763], [7.848, 5.952, 22.776], [3.918, 2.272, 22.721], [3.917, 9.656, 22.763], [3.918, 5.952, 22.776], [1.954, 0.406, 22.657], [1.954, 7.796, 22.792], [1.955, 4.116, 22.811], [5.884, 0.406, 22.657], [5.885, 7.796, 22.792], [5.885, 4.116, 22.811]]}, "structure_relaxed_in_r2scan": {"lattice_angstrom": [[7.861, 0.0, 0.0], [0.0, 11.122, 0.0], [1.952, -5.149, 41.123]], "species": ["Ga", "Ga", "Ga", "Ga", "Ga", "Ga", "Ga", "Ga", "Ga", "Ga", "Ga", "Ga", "Ga", "Ga", "Ga", "Ga", "Ti", "Ti", "Ti", "Ti", "Ti", "Ti", "Ga", "Ga", "As", "As", "Ga", "Ga", "Ga", "Ga", "As", "As", "P", "P", "P", "P", "Ga", "Ga", "Ga", "Ga", "Ga", "Ga", "Ga", "Ga", "As", "As", "As", "As", "Ga", "P", "Ga", "P", "Ga", "P", "Ga", "P", "As", "Ga", "As", "Ga", "As", "Ga", "As", "Ga", "Ga", "P", "Ga", "P", "Ga", "P", "Ga", "P", "As", "Ga", "As", "Ga", "As", "Ga", "As", "Ga", "Ga", "P", "Ga", "P", "Ga", "P", "Ga", "P", "As", "Ga", "As", "Ga", "As", "Ga", "As", "Ga", "Ga", "P", "Ga", "P", "Ga", "P", "Ga", "P", "As", "As", "As", "As", "Ga", "Ga", "Ga", "Ga", "Ga", "Ga", "Ga", "Ga", "P", "P", "P", "P", "As", "As", "Ga", "Ga", "Ga", "Ga", "As", "As", "Ga", "Ga", "Ti", "Ti", "Ti", "Ti", "Ti", "Ti", "Ga", "Ga", "Ga", "Ga", "Ga", "Ga", "Ga", "Ga", "Ga", "Ga", "Ga", "Ga", "Ga", "Ga", "Ga", "Ga", "Ti", "Ti", "Ti", "Ti", "Ti", "Ti", "Ga", "Ga", "Ga", "Ga", "Ga", "Ga", "Ga", "Ga", "Ga", "Ga", "Ga", "Ga", "Ga", "Ga", "Ga", "Ga", "Ga", "Ga", "Ti", "Ti", "Ti", "Ti", "Ti", "Ti", "Ga", "Ga", "Ga", "Ga", "Ga", "Ga"], "cartesian_positions_angstrom": [[1.971, 5.245, -16.29], [5.902, 5.245, -16.29], [0.006, 3.324, -16.23], [3.936, 3.324, -16.23], [0.006, 7.026, -16.228], [3.936, 7.026, -16.228], [1.971, 1.456, -16.237], [5.902, 1.456, -16.237], [1.971, 8.778, -16.201], [5.902, 8.778, -16.201], [3.936, -0.423, -16.211], [0.006, -0.423, -16.211], [1.971, 3.387, -14.261], [5.901, 3.387, -14.261], [1.971, 6.952, -13.735], [5.901, 6.952, -13.735], [0.006, 5.238, -14.16], [3.936, 5.238, -14.16], [0.006, 8.803, -14.06], [3.936, 8.803, -14.06], [3.936, 1.434, -13.845], [0.006, 1.434, -13.845], [5.901, -0.392, -14.248], [1.971, -0.392, -14.248], [3.934, 4.019, -11.899], [0.004, 4.019, -11.899], [5.9, 2.422, -11.728], [1.969, 2.422, -11.728], [1.97, 8.716, -11.868], [5.901, 8.716, -11.868], [0.006, 10.384, -11.938], [3.936, 10.383, -11.938], [5.899, 7.1, -10.013], [1.969, 7.101, -10.013], [5.899, 1.383, -9.627], [1.969, 1.383, -9.627], [7.864, 5.7, -10.008], [3.934, 5.7, -10.008], [3.934, 11.215, -9.627], [0.003, 11.215, -9.627], [5.898, 8.23, -7.89], [1.968, 8.23, -7.89], [5.898, 2.855, -7.814], [1.968, 2.855, -7.814], [0.002, 4.296, -7.939], [3.933, 4.296, -7.939], [3.933, 9.654, -7.813], [0.002, 9.654, -7.813], [7.862, 0.061, -5.895], [5.897, 6.944, -5.889], [7.862, 5.619, -5.899], [5.897, 1.423, -5.899], [3.932, 0.061, -5.895], [1.967, 6.944, -5.889], [3.932, 5.619, -5.899], [1.967, 1.423, -5.899], [7.861, 9.732, -3.931], [5.896, 8.293, -3.931], [7.861, 4.171, -3.931], [5.896, 2.732, -3.931], [3.93, 9.732, -3.931], [1.965, 8.293, -3.931], [3.93, 4.171, -3.931], [1.965, 2.732, -3.931], [7.861, 0.049, -1.965], [5.896, 6.951, -1.965], [7.861, 5.61, -1.965], [5.896, 1.39, -1.965], [3.93, 0.049, -1.965], [1.965, 6.951, -1.965], [3.93, 5.61, -1.965], [1.965, 1.39, -1.965], [7.861, 9.732, 0.0], [5.896, 8.293, 0.0], [7.861, 4.171, 0.0], [5.896, 2.732, 0.0], [3.93, 9.732, 0.0], [1.965, 8.293, 0.0], [3.93, 4.171, 0.0], [1.965, 2.732, 0.0], [7.861, 0.049, 1.965], [5.896, 6.951, 1.965], [7.861, 5.61, 1.965], [5.896, 1.39, 1.965], [3.93, 0.049, 1.965], [1.965, 6.951, 1.965], [3.93, 5.61, 1.965], [1.965, 1.39, 1.965], [7.861, 9.732, 3.931], [5.896, 8.293, 3.931], [7.861, 4.171, 3.931], [5.896, 2.732, 3.931], [3.93, 9.732, 3.931], [1.965, 8.293, 3.931], [3.93, 4.171, 3.931], [1.965, 2.732, 3.931], [7.859, 0.086, 5.886], [5.894, 6.982, 5.901], [7.859, 5.654, 5.888], [5.894, 1.451, 5.908], [3.929, 0.086, 5.886], [1.964, 6.982, 5.901], [3.929, 5.654, 5.888], [1.964, 1.451, 5.908], [3.928, 9.725, 7.831], [-0.003, 9.725, 7.831], [3.928, 4.365, 7.942], [7.858, 4.365, 7.942], [1.962, 2.928, 7.802], [5.893, 2.928, 7.802], [5.893, 8.294, 7.898], [1.962, 8.294, 7.898], [7.857, 11.346, 9.606], [3.926, 11.346, 9.606], [7.857, 5.792, 10.004], [3.926, 5.792, 10.004], [1.961, 1.513, 9.648], [5.892, 1.513, 9.648], [1.961, 7.19, 10.029], [5.891, 7.19, 10.029], [-0.006, 10.52, 11.901], [3.924, 10.52, 11.901], [1.959, 8.876, 11.846], [5.89, 8.876, 11.846], [5.891, 2.559, 11.763], [1.96, 2.559, 11.763], [7.856, 4.173, 11.945], [3.925, 4.173, 11.945], [1.959, -0.064, 14.193], [5.889, -0.064, 14.193], [7.855, 1.783, 13.845], [3.924, 1.783, 13.845], [3.924, 9.112, 14.057], [7.854, 9.112, 14.057], [7.854, 5.542, 14.152], [3.924, 5.542, 14.152], [1.959, 7.252, 13.799], [5.889, 7.252, 13.799], [5.889, 3.718, 14.307], [1.959, 3.718, 14.307], [7.854, -0.055, 16.189], [3.924, -0.055, 16.189], [5.888, 9.139, 16.203], [1.958, 9.139, 16.203], [5.888, 1.795, 16.24], [1.958, 1.795, 16.24], [7.854, 7.374, 16.23], [3.923, 7.374, 16.23], [7.854, 3.69, 16.264], [3.923, 3.69, 16.264], [1.958, 5.598, 16.309], [5.889, 5.598, 16.309], [1.958, -0.009, 18.364], [1.958, 7.411, 18.41], [1.958, 3.676, 18.399], [5.888, -0.009, 18.364], [5.888, 7.411, 18.41], [5.888, 3.676, 18.399], [3.923, 9.256, 18.373], [3.923, 5.554, 18.462], [3.923, 1.832, 18.393], [7.853, 9.256, 18.373], [7.853, 5.554, 18.462], [7.853, 1.832, 18.393], [1.958, 9.281, 20.537], [1.958, 5.566, 20.578], [1.957, 1.86, 20.532], [5.888, 9.281, 20.537], [5.888, 5.566, 20.578], [5.888, 1.86, 20.532], [3.923, -0.002, 20.559], [3.923, 7.426, 20.6], [3.923, 3.712, 20.583], [7.853, -0.002, 20.559], [7.853, 7.426, 20.6], [7.853, 3.712, 20.583], [7.853, 1.877, 22.709], [7.853, 9.27, 22.724], [7.853, 5.584, 22.759], [3.923, 1.877, 22.709], [3.923, 9.27, 22.724], [3.923, 5.584, 22.759], [1.958, 0.02, 22.695], [1.958, 7.429, 22.743], [1.957, 3.721, 22.753], [5.888, 0.02, 22.695], [5.888, 7.429, 22.743], [5.888, 3.721, 22.753]]}}, {"contact_face": "(001)", "contact_strains_percent": [4.5, -1.5], "area_angstrom2": 87.4, "formula": "As28Ga114P24Ti18", "electron_barrier_eV": 1.31, "hole_barrier_eV": 0.5, "interface_energy_J_per_m2": 1.11, "k_mesh": [6, 2, 1], "largest_force_eV_per_angstrom": 0.064, "relaxation_settled": true, "thickest_mixed_layer_angstrom": 0.0, "contact_atoms": 80, "contact_atoms_over_3.6_angstrom_from_the_semiconductors": 60, "structure_from_the_learned_potential": {"lattice_angstrom": [[0.0, 5.561, 0.0], [-15.722, 0.0, 0.0], [-0.741, 2.776, 40.86]], "species": ["Ga", "Ti", "Ga", "Ti", "Ga", "Ti", "Ga", "Ga", "Ga", "Ti", "Ti", "Ti", "Ga", "Ga", "Ga", "Ga", "Ga", "Ga", "Ga", "Ga", "Ga", "Ga", "Ga", "As", "Ga", "As", "Ga", "As", "Ga", "As", "P", "P", "Ga", "P", "P", "Ga", "Ga", "Ga", "Ga", "Ga", "Ga", "Ga", "As", "As", "As", "As", "Ga", "P", "Ga", "P", "Ga", "P", "Ga", "P", "As", "Ga", "As", "Ga", "As", "Ga", "As", "Ga", "Ga", "P", "Ga", "P", "Ga", "P", "Ga", "P", "As", "Ga", "As", "Ga", "As", "Ga", "As", "Ga", "Ga", "P", "Ga", "P", "Ga", "P", "Ga", "P", "As", "Ga", "As", "Ga", "As", "Ga", "As", "Ga", "Ga", "P", "Ga", "P", "Ga", "P", "Ga", "P", "As", "As", "As", "As", "Ga", "Ga", "Ga", "Ga", "Ga", "Ga", "Ga", "P", "P", "Ga", "P", "P", "As", "Ga", "As", "Ga", "As", "Ga", "As", "Ga", "Ga", "Ga", "Ga", "Ga", "Ga", "Ga", "Ga", "Ga", "Ga", "Ga", "Ti", "Ti", "Ti", "Ga", "Ga", "Ga", "Ti", "Ga", "Ti", "Ga", "Ti", "Ga", "Ga", "Ga", "Ga", "Ga", "Ga", "Ga", "Ga", "Ga", "Ga", "Ga", "Ga", "Ga", "Ti", "Ti", "Ti", "Ti", "Ti", "Ti", "Ga", "Ga", "Ga", "Ga", "Ga", "Ga", "Ga", "Ga", "Ga", "Ga", "Ga", "Ga", "Ga", "Ga", "Ga", "Ga", "Ga", "Ga"], "cartesian_positions_angstrom": [[-6.845, 0.565, -16.258], [-14.711, 0.519, -16.231], [-1.554, 0.723, -16.205], [-12.084, 3.136, -16.17], [-9.472, 3.193, -16.06], [-1.591, 3.488, -16.184], [-12.158, 0.375, -16.041], [-4.199, 3.411, -16.009], [-14.7, 3.301, -15.945], [-4.194, 0.658, -16.095], [-9.494, 0.396, -16.089], [-6.837, 3.333, -16.082], [-2.603, 1.964, -14.107], [-13.731, 1.57, -14.046], [-11.053, 4.624, -14.112], [-5.497, 4.806, -14.112], [-15.714, 5.062, -14.068], [-2.712, 4.87, -14.094], [-10.904, 1.834, -14.008], [-8.188, 1.886, -14.056], [-5.506, 1.85, -14.019], [-8.154, 4.789, -14.02], [-13.685, 2.678, -11.847], [-3.965, 4.285, -11.888], [-2.022, 2.664, -11.801], [0.001, 4.09, -11.825], [-9.844, 2.589, -11.753], [-11.732, 4.181, -11.783], [-5.896, 2.661, -11.727], [-7.899, 4.094, -11.69], [-13.745, 1.394, -9.841], [-1.955, 1.392, -9.819], [-15.706, 5.607, -9.89], [-9.818, 1.358, -9.758], [-5.887, 1.387, -9.76], [-3.919, 5.653, -9.847], [-11.781, 5.622, -9.822], [-7.856, 5.617, -9.788], [-13.762, 2.724, -7.865], [-1.947, 2.74, -7.857], [-9.825, 2.746, -7.833], [-5.883, 2.744, -7.817], [-15.712, 4.181, -7.898], [-3.915, 4.17, -7.9], [-11.8, 4.161, -7.87], [-7.851, 4.166, -7.839], [-11.797, 0.04, -5.898], [-13.758, 1.388, -5.898], [-7.86, 0.052, -5.882], [-9.83, 1.384, -5.886], [-3.918, 0.036, -5.907], [-5.885, 1.381, -5.881], [0.004, 0.038, -5.905], [-1.959, 1.388, -5.901], [-11.791, 4.171, -3.931], [-13.756, 2.732, -3.931], [-7.861, 4.171, -3.931], [-9.826, 2.732, -3.931], [-3.93, 4.171, -3.931], [-5.896, 2.732, -3.931], [0.0, 4.171, -3.931], [-1.965, 2.732, -3.931], [-11.791, 0.049, -1.965], [-13.756, 1.39, -1.965], [-7.861, 0.049, -1.965], [-9.826, 1.39, -1.965], [-3.93, 0.049, -1.965], [-5.896, 1.39, -1.965], [0.0, 0.049, -1.965], [-1.965, 1.39, -1.965], [-11.791, 4.171, 0.0], [-13.756, 2.732, 0.0], [-7.861, 4.171, 0.0], [-9.826, 2.732, 0.0], [-3.93, 4.171, 0.0], [-5.896, 2.732, 0.0], [0.0, 4.171, 0.0], [-1.965, 2.732, 0.0], [-11.791, 0.049, 1.965], [-13.756, 1.39, 1.965], [-7.861, 0.049, 1.965], [-9.826, 1.39, 1.965], [-3.93, 0.049, 1.965], [-5.896, 1.39, 1.965], [0.0, 0.049, 1.965], [-1.965, 1.39, 1.965], [-11.791, 4.171, 3.931], [-13.756, 2.732, 3.931], [-7.861, 4.171, 3.931], [-9.826, 2.732, 3.931], [-3.93, 4.171, 3.931], [-5.896, 2.732, 3.931], [0.0, 4.171, 3.931], [-1.965, 2.732, 3.931], [-11.797, 0.035, 5.908], [-13.756, 1.385, 5.895], [-7.875, 0.032, 5.91], [-9.834, 1.385, 5.898], [-3.933, 0.05, 5.884], [-5.909, 1.378, 5.878], [0.005, 0.037, 5.9], [-1.963, 1.381, 5.882], [-3.94, 4.161, 7.838], [-15.712, 4.156, 7.87], [-7.876, 4.165, 7.901], [-11.8, 4.176, 7.9], [-5.908, 2.74, 7.815], [-1.965, 2.742, 7.829], [-9.844, 2.734, 7.857], [-13.75, 2.719, 7.864], [-3.937, 5.614, 9.785], [-0.015, 5.616, 9.822], [-7.873, 5.645, 9.851], [-5.906, 1.381, 9.757], [-1.975, 1.353, 9.753], [-11.81, 5.602, 9.893], [-9.838, 1.384, 9.819], [-13.773, 1.388, 9.839], [-3.889, 4.091, 11.683], [-5.886, 2.653, 11.725], [-0.062, 4.177, 11.785], [-1.952, 2.581, 11.748], [-11.798, 4.079, 11.824], [-9.774, 2.656, 11.801], [-7.825, 4.27, 11.89], [-13.835, 2.669, 11.844], [-3.651, 4.776, 14.018], [-6.287, 1.839, 14.014], [-3.607, 1.876, 14.047], [-0.893, 1.829, 14.005], [-6.3, 4.799, 14.109], [-11.815, 5.041, 14.067], [-9.093, 4.864, 14.09], [-0.747, 4.618, 14.11], [-13.774, 1.571, 14.047], [-9.193, 1.952, 14.103], [-4.959, 3.321, 16.072], [-2.302, 0.385, 16.076], [-7.598, 0.651, 16.085], [-12.816, 3.288, 15.96], [-7.599, 3.404, 16.017], [-15.361, 0.364, 16.056], [-10.206, 3.471, 16.178], [-2.326, 3.181, 16.075], [-15.433, 3.125, 16.158], [-10.239, 0.706, 16.212], [-12.805, 0.506, 16.23], [-4.95, 0.556, 16.273], [-1.01, 1.833, 18.248], [-3.629, 4.648, 18.258], [-6.277, 1.973, 18.263], [-8.886, 4.742, 18.276], [-11.515, 1.984, 18.288], [-14.116, 4.608, 18.254], [-14.122, 1.866, 18.292], [-1.014, 4.637, 18.248], [-3.629, 1.919, 18.277], [-6.278, 4.704, 18.264], [-8.878, 1.982, 18.275], [-11.506, 4.706, 18.308], [-15.442, 0.492, 20.399], [-2.347, 3.307, 20.406], [-4.963, 0.544, 20.423], [-7.57, 3.326, 20.427], [-10.186, 0.525, 20.444], [-12.814, 3.274, 20.452], [-15.439, 3.277, 20.448], [-2.338, 0.524, 20.417], [-4.958, 3.327, 20.465], [-7.576, 0.547, 20.413], [-10.196, 3.304, 20.461], [-12.816, 0.496, 20.432], [-1.011, 4.772, 22.568], [-3.641, 1.969, 22.575], [-6.252, 4.756, 22.592], [-8.898, 1.872, 22.592], [-11.515, 4.62, 22.603], [-14.131, 1.834, 22.601], [-14.123, 4.648, 22.569], [-1.02, 1.929, 22.554], [-3.651, 4.769, 22.583], [-6.25, 1.928, 22.596], [-8.899, 4.704, 22.584], [-11.513, 1.86, 22.61]]}, "structure_relaxed_in_r2scan": {"lattice_angstrom": [[0.0, 5.561, 0.0], [-15.722, 0.0, 0.0], [-0.75, 2.79, 40.842]], "species": ["Ga", "Ti", "Ga", "Ti", "Ga", "Ti", "Ga", "Ga", "Ga", "Ti", "Ti", "Ti", "Ga", "Ga", "Ga", "Ga", "Ga", "Ga", "Ga", "Ga", "Ga", "Ga", "Ga", "As", "Ga", "As", "Ga", "As", "Ga", "As", "P", "P", "Ga", "P", "P", "Ga", "Ga", "Ga", "Ga", "Ga", "Ga", "Ga", "As", "As", "As", "As", "Ga", "P", "Ga", "P", "Ga", "P", "Ga", "P", "As", "Ga", "As", "Ga", "As", "Ga", "As", "Ga", "Ga", "P", "Ga", "P", "Ga", "P", "Ga", "P", "As", "Ga", "As", "Ga", "As", "Ga", "As", "Ga", "Ga", "P", "Ga", "P", "Ga", "P", "Ga", "P", "As", "Ga", "As", "Ga", "As", "Ga", "As", "Ga", "Ga", "P", "Ga", "P", "Ga", "P", "Ga", "P", "As", "As", "As", "As", "Ga", "Ga", "Ga", "Ga", "Ga", "Ga", "Ga", "P", "P", "Ga", "P", "P", "As", "Ga", "As", "Ga", "As", "Ga", "As", "Ga", "Ga", "Ga", "Ga", "Ga", "Ga", "Ga", "Ga", "Ga", "Ga", "Ga", "Ti", "Ti", "Ti", "Ga", "Ga", "Ga", "Ti", "Ga", "Ti", "Ga", "Ti", "Ga", "Ga", "Ga", "Ga", "Ga", "Ga", "Ga", "Ga", "Ga", "Ga", "Ga", "Ga", "Ga", "Ti", "Ti", "Ti", "Ti", "Ti", "Ti", "Ga", "Ga", "Ga", "Ga", "Ga", "Ga", "Ga", "Ga", "Ga", "Ga", "Ga", "Ga", "Ga", "Ga", "Ga", "Ga", "Ga", "Ga"], "cartesian_positions_angstrom": [[-6.826, 0.54, -16.333], [-14.693, 0.502, -16.184], [-1.541, 0.665, -16.128], [-12.066, 3.156, -16.122], [-9.457, 3.195, -16.034], [-1.583, 3.424, -16.13], [-12.141, 0.388, -16.001], [-4.196, 3.35, -15.959], [-14.684, 3.283, -15.896], [-4.184, 0.619, -16.127], [-9.493, 0.376, -16.088], [-6.82, 3.318, -16.1], [-2.63, 1.916, -14.09], [-13.744, 1.526, -13.997], [-11.014, 4.609, -14.108], [-5.519, 4.806, -14.181], [-15.674, 5.077, -14.027], [-2.797, 4.807, -14.121], [-10.764, 1.821, -14.028], [-8.1, 1.812, -14.201], [-5.506, 1.817, -14.014], [-8.112, 4.764, -14.032], [-13.697, 2.681, -11.834], [-3.964, 4.312, -11.864], [-2.042, 2.663, -11.795], [-0.021, 4.1, -11.81], [-9.911, 2.607, -11.738], [-11.779, 4.239, -11.799], [-5.855, 2.673, -11.74], [-7.919, 4.045, -11.703], [-13.758, 1.416, -9.82], [-1.952, 1.408, -9.801], [-15.71, 5.624, -9.875], [-9.837, 1.353, -9.755], [-5.904, 1.393, -9.769], [-3.92, 5.678, -9.834], [-11.806, 5.637, -9.807], [-7.871, 5.606, -9.823], [-13.775, 2.731, -7.848], [-1.956, 2.755, -7.847], [-9.83, 2.741, -7.836], [-5.903, 2.742, -7.825], [-15.72, 4.193, -7.886], [-3.932, 4.173, -7.898], [-11.808, 4.158, -7.869], [-7.864, 4.174, -7.849], [-11.797, 0.044, -5.902], [-13.762, 1.389, -5.889], [-7.864, 0.054, -5.89], [-9.832, 1.388, -5.884], [-3.928, 0.04, -5.911], [-5.893, 1.386, -5.881], [-0.003, 0.05, -5.901], [-1.967, 1.394, -5.895], [-11.791, 4.171, -3.931], [-13.756, 2.732, -3.931], [-7.861, 4.171, -3.931], [-9.826, 2.732, -3.931], [-3.93, 4.171, -3.931], [-5.896, 2.732, -3.931], [0.0, 4.171, -3.931], [-1.965, 2.732, -3.931], [-11.791, 0.049, -1.965], [-13.756, 1.39, -1.965], [-7.861, 0.049, -1.965], [-9.826, 1.39, -1.965], [-3.93, 0.049, -1.965], [-5.896, 1.39, -1.965], [0.0, 0.049, -1.965], [-1.965, 1.39, -1.965], [-11.791, 4.171, 0.0], [-13.756, 2.732, 0.0], [-7.861, 4.171, 0.0], [-9.826, 2.732, 0.0], [-3.93, 4.171, 0.0], [-5.896, 2.732, 0.0], [0.0, 4.171, 0.0], [-1.965, 2.732, 0.0], [-11.791, 0.049, 1.965], [-13.756, 1.39, 1.965], [-7.861, 0.049, 1.965], [-9.826, 1.39, 1.965], [-3.93, 0.049, 1.965], [-5.896, 1.39, 1.965], [0.0, 0.049, 1.965], [-1.965, 1.39, 1.965], [-11.791, 4.171, 3.931], [-13.756, 2.732, 3.931], [-7.861, 4.171, 3.931], [-9.826, 2.732, 3.931], [-3.93, 4.171, 3.931], [-5.896, 2.732, 3.931], [0.0, 4.171, 3.931], [-1.965, 2.732, 3.931], [-11.788, 0.049, 5.902], [-13.75, 1.389, 5.89], [-7.863, 0.04, 5.912], [-9.824, 1.394, 5.897], [-3.927, 0.054, 5.89], [-5.898, 1.387, 5.882], [0.007, 0.043, 5.903], [-1.959, 1.388, 5.885], [-3.927, 4.174, 7.851], [-15.703, 4.158, 7.871], [-7.858, 4.174, 7.901], [-11.792, 4.194, 7.889], [-5.888, 2.743, 7.828], [-1.96, 2.741, 7.837], [-9.834, 2.755, 7.85], [-13.737, 2.731, 7.85], [-3.919, 5.606, 9.825], [0.017, 5.638, 9.809], [-7.87, 5.679, 9.837], [-5.885, 1.395, 9.773], [-1.952, 1.355, 9.758], [-11.801, 5.625, 9.878], [-9.838, 1.409, 9.805], [-13.754, 1.417, 9.824], [-3.87, 4.047, 11.707], [-5.935, 2.675, 11.745], [-0.011, 4.241, 11.802], [-1.878, 2.609, 11.74], [-11.768, 4.103, 11.814], [-9.747, 2.665, 11.8], [-7.826, 4.315, 11.868], [-13.814, 2.682, 11.839], [-3.677, 4.766, 14.037], [-6.281, 1.82, 14.02], [-3.689, 1.815, 14.212], [-1.026, 1.826, 14.034], [-6.27, 4.81, 14.189], [-11.836, 5.08, 14.033], [-8.992, 4.81, 14.127], [-0.776, 4.611, 14.113], [-13.765, 1.53, 14.003], [-9.159, 1.919, 14.096], [-4.968, 3.323, 16.106], [-2.295, 0.38, 16.094], [-7.604, 0.624, 16.134], [-12.826, 3.288, 15.902], [-7.592, 3.354, 15.964], [-15.368, 0.392, 16.005], [-10.205, 3.428, 16.137], [-2.33, 3.199, 16.043], [-15.443, 3.161, 16.128], [-10.246, 0.669, 16.134], [-12.816, 0.508, 16.191], [-4.962, 0.544, 16.341], [-1.007, 1.831, 18.25], [-3.618, 4.668, 18.26], [-6.292, 1.962, 18.264], [-8.896, 4.734, 18.262], [-11.521, 1.97, 18.276], [-14.129, 4.612, 18.268], [-14.136, 1.871, 18.273], [-1.004, 4.641, 18.261], [-3.62, 1.949, 18.296], [-6.299, 4.673, 18.293], [-8.893, 1.959, 18.26], [-11.508, 4.695, 18.274], [-15.44, 0.5, 20.423], [-2.344, 3.304, 20.415], [-4.957, 0.515, 20.43], [-7.58, 3.295, 20.419], [-10.192, 0.523, 20.435], [-12.818, 3.281, 20.426], [-15.446, 3.28, 20.473], [-2.341, 0.52, 20.407], [-4.958, 3.302, 20.455], [-7.578, 0.521, 20.396], [-10.196, 3.3, 20.444], [-12.812, 0.5, 20.378], [-1.015, 4.753, 22.573], [-3.641, 1.956, 22.588], [-6.245, 4.744, 22.585], [-8.918, 1.889, 22.59], [-11.529, 4.614, 22.599], [-14.129, 1.834, 22.581], [-14.122, 4.653, 22.576], [-1.028, 1.916, 22.576], [-3.644, 4.742, 22.589], [-6.238, 1.895, 22.557], [-8.918, 4.732, 22.554], [-11.532, 1.862, 22.588]]}}, {"contact_face": "(112)", "contact_strains_percent": [4.6, 2.5], "area_angstrom2": 87.4, "formula": "As28Ga104P24Ti17", "electron_barrier_eV": 0.91, "hole_barrier_eV": 0.89, "interface_energy_J_per_m2": 1.02, "rough_electron_barriers_at_the_semiconductors_upper_and_lower_faces_from_the_field_in_its_middle_eV": [0.82, 1.01], "k_mesh": [6, 2, 1], "largest_force_eV_per_angstrom": 0.111, "relaxation_settled": true, "thickest_mixed_layer_angstrom": 0.0, "contact_atoms": 69, "contact_atoms_over_3.6_angstrom_from_the_semiconductors": 48, "structure_from_the_learned_potential": {"lattice_angstrom": [[0.0, 5.561, 0.0], [-15.722, 0.0, 0.0], [0.105, -2.66, 39.103]], "species": ["Ga", "Ga", "Ga", "Ti", "Ga", "Ga", "Ga", "Ti", "Ga", "Ti", "Ga", "Ga", "Ga", "Ga", "Ga", "Ga", "Ga", "Ga", "Ti", "Ga", "Ga", "Ga", "Ga", "As", "As", "Ga", "Ga", "As", "As", "P", "P", "P", "Ga", "P", "Ga", "Ga", "Ga", "Ga", "Ga", "Ga", "Ga", "As", "As", "As", "As", "Ga", "P", "Ga", "P", "Ga", "P", "Ga", "P", "As", "Ga", "As", "Ga", "As", "Ga", "As", "Ga", "Ga", "P", "Ga", "P", "Ga", "P", "Ga", "P", "As", "Ga", "As", "Ga", "As", "Ga", "As", "Ga", "Ga", "P", "Ga", "P", "Ga", "P", "Ga", "P", "As", "Ga", "As", "Ga", "As", "Ga", "As", "Ga", "Ga", "P", "Ga", "P", "Ga", "P", "Ga", "P", "As", "As", "As", "As", "Ga", "Ga", "Ga", "Ga", "Ga", "P", "Ga", "Ga", "Ga", "P", "P", "P", "Ga", "Ga", "As", "As", "As", "Ga", "Ga", "As", "Ti", "Ga", "Ga", "Ti", "Ga", "Ga", "Ti", "Ga", "Ga", "Ga", "Ti", "Ga", "Ti", "Ti", "Ti", "Ga", "Ga", "Ga", "Ga", "Ga", "Ga", "Ga", "Ga", "Ga", "Ga", "Ga", "Ga", "Ga", "Ga", "Ga", "Ga", "Ga", "Ga", "Ti", "Ti", "Ti", "Ga", "Ga", "Ga", "Ga", "Ga", "Ga", "Ga", "Ga", "Ga", "Ti", "Ti", "Ti"], "cartesian_positions_angstrom": [[-13.155, 1.907, -16.21], [-8.086, 4.456, -16.196], [-2.78, 1.813, -16.191], [-10.649, 0.403, -16.209], [-5.39, 2.993, -16.19], [-8.02, 1.639, -16.068], [-13.249, 4.705, -16.007], [-0.144, 0.559, -16.061], [-2.822, 4.513, -16.016], [-5.448, 5.774, -16.065], [-10.632, 3.204, -15.915], [-0.21, 3.314, -15.86], [-14.412, 1.585, -14.059], [-9.747, 1.497, -14.022], [-6.695, 4.5, -14.053], [-11.428, 5.048, -14.011], [-1.644, 1.628, -13.928], [-6.332, 1.58, -13.945], [-4.024, 2.905, -13.942], [-0.276, 4.982, -13.838], [-3.853, 5.725, -13.825], [-13.785, 2.619, -11.888], [-9.749, 2.673, -11.89], [-11.797, 4.074, -11.854], [-7.84, 4.226, -11.864], [-1.944, 2.729, -11.717], [-5.981, 2.654, -11.702], [-3.966, 4.183, -11.739], [-15.701, 4.144, -11.647], [-9.812, 1.399, -9.872], [-13.724, 1.398, -9.849], [-1.979, 1.386, -9.791], [-11.77, 5.597, -9.9], [-5.892, 1.371, -9.749], [-7.858, 5.621, -9.856], [-15.701, 5.673, -9.766], [-3.936, 5.629, -9.736], [-9.829, 2.714, -7.879], [-13.727, 2.744, -7.87], [-1.955, 2.74, -7.825], [-5.91, 2.74, -7.809], [-11.771, 4.179, -7.905], [-7.871, 4.162, -7.892], [-15.708, 4.167, -7.857], [-3.93, 4.15, -7.824], [-11.786, 0.039, -5.908], [-13.746, 1.392, -5.909], [-7.875, 0.034, -5.904], [-9.827, 1.388, -5.905], [-3.928, 0.058, -5.875], [-5.904, 1.376, -5.88], [0.016, 0.046, -5.887], [-1.956, 1.382, -5.887], [-11.791, 4.171, -3.931], [-13.756, 2.732, -3.931], [-7.861, 4.171, -3.931], [-9.826, 2.732, -3.931], [-3.93, 4.171, -3.931], [-5.896, 2.732, -3.931], [0.0, 4.171, -3.931], [-1.965, 2.732, -3.931], [-11.791, 0.049, -1.965], [-13.756, 1.39, -1.965], [-7.861, 0.049, -1.965], [-9.826, 1.39, -1.965], [-3.93, 0.049, -1.965], [-5.896, 1.39, -1.965], [0.0, 0.049, -1.965], [-1.965, 1.39, -1.965], [-11.791, 4.171, 0.0], [-13.756, 2.732, 0.0], [-7.861, 4.171, 0.0], [-9.826, 2.732, 0.0], [-3.93, 4.171, 0.0], [-5.896, 2.732, 0.0], [0.0, 4.171, 0.0], [-1.965, 2.732, 0.0], [-11.791, 0.049, 1.965], [-13.756, 1.39, 1.965], [-7.861, 0.049, 1.965], [-9.826, 1.39, 1.965], [-3.93, 0.049, 1.965], [-5.896, 1.39, 1.965], [0.0, 0.049, 1.965], [-1.965, 1.39, 1.965], [-11.791, 4.171, 3.931], [-13.756, 2.732, 3.931], [-7.861, 4.171, 3.931], [-9.826, 2.732, 3.931], [-3.93, 4.171, 3.931], [-5.896, 2.732, 3.931], [0.0, 4.171, 3.931], [-1.965, 2.732, 3.931], [-11.796, 0.033, 5.9], [-13.76, 1.377, 5.901], [-7.874, 0.045, 5.889], [-9.836, 1.38, 5.897], [-3.925, 0.048, 5.886], [-5.899, 1.378, 5.879], [-0.003, 0.036, 5.896], [-1.964, 1.383, 5.898], [-7.88, 4.167, 7.868], [-3.92, 4.18, 7.869], [-15.729, 4.149, 7.879], [-11.794, 4.148, 7.888], [-5.898, 2.781, 7.778], [-1.978, 2.725, 7.848], [-13.757, 2.714, 7.856], [-9.828, 2.713, 7.854], [-0.062, 5.619, 9.816], [-5.905, 1.388, 9.692], [-3.959, 5.628, 9.832], [-7.838, 5.606, 9.834], [-11.755, 5.576, 9.86], [-13.763, 1.314, 9.806], [-1.988, 1.409, 9.839], [-9.821, 1.361, 9.826], [-5.876, 2.468, 11.714], [-13.767, 2.604, 11.725], [-7.81, 4.148, 11.803], [-4.0, 4.218, 11.829], [-15.663, 4.282, 11.864], [-2.037, 2.688, 11.838], [-9.741, 2.578, 11.835], [-11.808, 4.156, 11.874], [-13.804, 4.498, 13.746], [-5.959, 0.782, 13.87], [-0.672, 0.391, 13.953], [-5.796, 3.552, 14.01], [-3.135, 4.818, 14.123], [-8.486, 4.7, 14.126], [-0.625, 3.152, 14.148], [-13.762, 1.73, 14.091], [-11.455, 0.477, 14.111], [-8.616, 1.889, 14.116], [-11.048, 3.189, 14.179], [-3.15, 2.028, 14.184], [-4.408, 0.611, 16.182], [-14.867, 0.402, 16.257], [-9.663, 0.459, 16.216], [-14.711, 3.217, 16.185], [-12.334, 4.604, 16.196], [-4.379, 3.406, 16.301], [-6.994, 4.698, 16.251], [-6.962, 1.951, 16.261], [-9.636, 3.24, 16.356], [-1.715, 1.879, 16.36], [-1.681, 4.602, 16.376], [-12.244, 1.894, 16.375], [-0.268, 1.855, 18.546], [-5.539, 1.887, 18.512], [-10.781, 1.85, 18.546], [-0.281, 4.646, 18.566], [-5.558, 4.712, 18.498], [-10.83, 4.667, 18.479], [-2.917, 0.514, 18.51], [-8.19, 0.486, 18.474], [-13.412, 0.433, 18.529], [-13.431, 3.216, 18.528], [-2.924, 3.285, 18.552], [-8.148, 3.279, 18.504], [-14.588, 4.679, 20.789], [-4.149, 4.612, 20.714], [-9.366, 4.629, 20.731], [-14.599, 1.889, 20.838], [-4.106, 1.89, 20.78], [-9.365, 1.834, 20.734], [-1.464, 3.301, 20.789], [-6.776, 3.187, 20.78], [-12.022, 3.247, 20.739], [-11.931, 0.483, 20.78], [-1.472, 0.535, 20.83], [-6.764, 0.41, 20.725]]}, "structure_relaxed_in_r2scan": {"lattice_angstrom": [[0.0, 5.561, 0.0], [-15.722, 0.0, 0.0], [0.121, -2.638, 39.044]], "species": ["Ga", "Ga", "Ga", "Ti", "Ga", "Ga", "Ga", "Ti", "Ga", "Ti", "Ga", "Ga", "Ga", "Ga", "Ga", "Ga", "Ga", "Ga", "Ti", "Ga", "Ga", "Ga", "Ga", "As", "As", "Ga", "Ga", "As", "As", "P", "P", "P", "Ga", "P", "Ga", "Ga", "Ga", "Ga", "Ga", "Ga", "Ga", "As", "As", "As", "As", "Ga", "P", "Ga", "P", "Ga", "P", "Ga", "P", "As", "Ga", "As", "Ga", "As", "Ga", "As", "Ga", "Ga", "P", "Ga", "P", "Ga", "P", "Ga", "P", "As", "Ga", "As", "Ga", "As", "Ga", "As", "Ga", "Ga", "P", "Ga", "P", "Ga", "P", "Ga", "P", "As", "Ga", "As", "Ga", "As", "Ga", "As", "Ga", "Ga", "P", "Ga", "P", "Ga", "P", "Ga", "P", "As", "As", "As", "As", "Ga", "Ga", "Ga", "Ga", "Ga", "P", "Ga", "Ga", "Ga", "P", "P", "P", "Ga", "Ga", "As", "As", "As", "Ga", "Ga", "As", "Ti", "Ga", "Ga", "Ti", "Ga", "Ga", "Ti", "Ga", "Ga", "Ga", "Ti", "Ga", "Ti", "Ti", "Ti", "Ga", "Ga", "Ga", "Ga", "Ga", "Ga", "Ga", "Ga", "Ga", "Ga", "Ga", "Ga", "Ga", "Ga", "Ga", "Ga", "Ga", "Ga", "Ti", "Ti", "Ti", "Ga", "Ga", "Ga", "Ga", "Ga", "Ga", "Ga", "Ga", "Ga", "Ti", "Ti", "Ti"], "cartesian_positions_angstrom": [[-13.131, 1.864, -16.218], [-8.071, 4.444, -16.181], [-2.841, 1.788, -16.171], [-10.634, 0.362, -16.184], [-5.402, 2.995, -16.173], [-8.009, 1.641, -16.06], [-13.192, 4.661, -16.109], [-0.122, 0.561, -16.058], [-2.854, 4.506, -15.997], [-5.438, 5.768, -16.081], [-10.654, 3.176, -15.91], [-0.298, 3.314, -15.806], [-14.392, 1.576, -14.064], [-9.693, 1.507, -14.026], [-6.675, 4.49, -14.075], [-11.448, 5.07, -13.992], [-1.705, 1.639, -13.935], [-6.356, 1.579, -13.936], [-4.05, 2.934, -13.943], [-0.258, 5.035, -13.82], [-3.914, 5.723, -13.806], [-13.784, 2.629, -11.896], [-9.73, 2.692, -11.884], [-11.795, 4.085, -11.828], [-7.822, 4.238, -11.862], [-1.951, 2.738, -11.73], [-5.981, 2.644, -11.692], [-3.976, 4.175, -11.706], [-15.706, 4.15, -11.646], [-9.811, 1.406, -9.864], [-13.732, 1.408, -9.842], [-1.978, 1.398, -9.783], [-11.776, 5.614, -9.9], [-5.895, 1.374, -9.733], [-7.856, 5.624, -9.862], [-15.704, 5.676, -9.779], [-3.935, 5.642, -9.736], [-9.832, 2.719, -7.885], [-13.731, 2.747, -7.88], [-1.957, 2.741, -7.831], [-5.912, 2.743, -7.814], [-11.775, 4.189, -7.9], [-7.876, 4.169, -7.89], [-15.71, 4.175, -7.857], [-3.93, 4.156, -7.825], [-11.787, 0.044, -5.913], [-13.746, 1.398, -5.904], [-7.874, 0.038, -5.912], [-9.829, 1.394, -5.9], [-3.929, 0.059, -5.884], [-5.904, 1.382, -5.875], [0.015, 0.048, -5.895], [-1.956, 1.386, -5.881], [-11.791, 4.171, -3.931], [-13.756, 2.732, -3.931], [-7.861, 4.171, -3.931], [-9.826, 2.732, -3.931], [-3.93, 4.171, -3.931], [-5.896, 2.732, -3.931], [0.0, 4.171, -3.931], [-1.965, 2.732, -3.931], [-11.791, 0.049, -1.965], [-13.756, 1.39, -1.965], [-7.861, 0.049, -1.965], [-9.826, 1.39, -1.965], [-3.93, 0.049, -1.965], [-5.896, 1.39, -1.965], [0.0, 0.049, -1.965], [-1.965, 1.39, -1.965], [-11.791, 4.171, 0.0], [-13.756, 2.732, 0.0], [-7.861, 4.171, 0.0], [-9.826, 2.732, 0.0], [-3.93, 4.171, 0.0], [-5.896, 2.732, 0.0], [0.0, 4.171, 0.0], [-1.965, 2.732, 0.0], [-11.791, 0.049, 1.965], [-13.756, 1.39, 1.965], [-7.861, 0.049, 1.965], [-9.826, 1.39, 1.965], [-3.93, 0.049, 1.965], [-5.896, 1.39, 1.965], [0.0, 0.049, 1.965], [-1.965, 1.39, 1.965], [-11.791, 4.171, 3.931], [-13.756, 2.732, 3.931], [-7.861, 4.171, 3.931], [-9.826, 2.732, 3.931], [-3.93, 4.171, 3.931], [-5.896, 2.732, 3.931], [0.0, 4.171, 3.931], [-1.965, 2.732, 3.931], [-11.792, 0.032, 5.907], [-13.757, 1.378, 5.893], [-7.87, 0.045, 5.902], [-9.832, 1.384, 5.893], [-3.924, 0.047, 5.897], [-5.895, 1.384, 5.878], [-0.0, 0.036, 5.904], [-1.962, 1.387, 5.893], [-7.873, 4.167, 7.871], [-3.916, 4.189, 7.875], [-15.728, 4.145, 7.871], [-11.79, 4.144, 7.877], [-5.892, 2.779, 7.792], [-1.976, 2.722, 7.856], [-13.755, 2.714, 7.858], [-9.823, 2.706, 7.868], [-0.056, 5.61, 9.81], [-5.899, 1.392, 9.698], [-3.951, 5.644, 9.844], [-7.822, 5.592, 9.855], [-11.766, 5.572, 9.85], [-13.77, 1.31, 9.788], [-1.975, 1.417, 9.841], [-9.81, 1.334, 9.818], [-5.851, 2.51, 11.705], [-13.757, 2.598, 11.725], [-7.821, 4.135, 11.82], [-3.974, 4.239, 11.824], [-15.609, 4.309, 11.877], [-2.008, 2.72, 11.846], [-9.714, 2.534, 11.838], [-11.784, 4.068, 11.783], [-13.738, 4.564, 13.784], [-5.953, 0.794, 13.866], [-0.684, 0.357, 14.011], [-5.826, 3.568, 14.012], [-3.172, 4.814, 14.162], [-8.475, 4.731, 14.161], [-0.63, 3.126, 14.131], [-13.724, 1.753, 14.098], [-11.431, 0.48, 14.164], [-8.628, 1.896, 14.16], [-11.066, 3.239, 14.142], [-3.171, 2.032, 14.235], [-4.407, 0.593, 16.212], [-14.885, 0.422, 16.239], [-9.654, 0.489, 16.254], [-14.718, 3.24, 16.182], [-12.323, 4.617, 16.255], [-4.423, 3.391, 16.321], [-6.979, 4.672, 16.266], [-6.951, 1.916, 16.271], [-9.691, 3.272, 16.365], [-1.692, 1.849, 16.348], [-1.689, 4.603, 16.399], [-12.257, 1.888, 16.377], [-0.279, 1.876, 18.534], [-5.543, 1.874, 18.502], [-10.785, 1.883, 18.532], [-0.266, 4.625, 18.552], [-5.568, 4.687, 18.499], [-10.836, 4.701, 18.491], [-2.94, 0.5, 18.526], [-8.19, 0.49, 18.476], [-13.457, 0.455, 18.537], [-13.443, 3.234, 18.526], [-2.924, 3.261, 18.539], [-8.159, 3.289, 18.486], [-14.588, 4.708, 20.77], [-4.159, 4.614, 20.685], [-9.359, 4.666, 20.718], [-14.614, 1.895, 20.804], [-4.101, 1.898, 20.739], [-9.352, 1.869, 20.702], [-1.501, 3.301, 20.783], [-6.773, 3.198, 20.741], [-12.009, 3.293, 20.702], [-11.929, 0.53, 20.743], [-1.44, 0.531, 20.808], [-6.755, 0.417, 20.697]]}}], "notes_on_the_results": {"notes": ["the search could add or remove atoms at the chemical potentials given, as if from a reservoir, and the interface energy includes what that gained; had the two crystals been their only source, with pure elements left over or the alloy's proportions shifted, the same cells would give 1.24 J/m², or less if those elements reacted in turn"]}, "run_times": ["structure search with the learned potential PET-MAD, 3 runs (173 to 188 atoms): 541 to 867 s each on 16 vCPUs (AMD EPYC, Intel Xeon).", "r²SCAN relaxation in our DFT code, 3 runs (173 to 188 atoms): 272 to 1,045 s each on 16 vCPUs (AMD EPYC, Intel Xeon).", "r²SCAN single point in our DFT code (188 atoms): 314 s on 60 vCPUs (AMD EPYC).", "r²SCAN single point in our DFT code, 2 runs (173 to 184 atoms): 131 to 170 s each on 60 vCPUs (AMD EPYC)."]}